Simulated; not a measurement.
{"step": "C2* → 2 C*", "face": "Ru(10-15)", "about": "Part of a network of reactions for the thermal atomic layer deposition of Ru on itself. The slab was cut from the crystal at rev-vdW-DF2's lattice (a = 2.711, c = 4.276 Å), and is 7.2 Å thick, with its lowest 50% of atoms held. It has narrow (0001) terraces, between steps of both close-packed sorts. In rev-vdW-DF2's tests of this slab with Cl, CO and an adatom, a finer k-mesh than the energies' moved an energy of adsorption by up to 0.01 eV (0.6%), a wider cell (where the site was the same) by 0.01 eV (0.6%), and more held layers by 0.13 eV (7.0%), where the percentages are of those energies' mean size.", "method": "Plane-wave PAW DFT in our DFT code. rev-vdW-DF2 made the structures and vibrations, from starts that learned potentials proposed, and r²SCAN+rVV10, optB88-vdW and RPBE are single points on those structures. optB88-vdW is close kin to rev-vdW-DF2, so their agreement shows little, and RPBE has no dispersion, so it binds large fragments too weakly. A star marks what is adsorbed. Each fragment is alone in its cell on a clean face, where a film that grows is crowded and rough. Energies are electronic, with no zero-point energy unless they say so. The slab is Ru80, with its lowest 40 atoms held, in a cell of 1.35 nm² by 22.5 Å, with a dipole correction. Its k-mesh is 2×2 shifted for structures and 3×3 for energies, which are extrapolated from a Gaussian smearing of 0.2 eV. Each energy had a search for lower electronic states. rev-vdW-DF2's also tested for a magnet, and the other methods have spin only where it found one. Wavenumbers are with the slab held still, so by the reduced mass the stretch of a bond to one of its atoms is too low, by up to about half where that atom is much the lighter. Reactants and products are each at their lowest found, and apart, from runs that aren't among those timed here. Atoms count as bonded within 1.22 times the sum of their covalent radii plus 0.1 Å, and hollows of different stacking aren't told apart.", "search": "The learned potential PET-MAD began 18 scans and 40 guesses with the bonds half made, and refined the lowest, which it also tried at 24 other places. Another learned potential climbed from 32 copies of the lowest tops. DFT tried 3 of the lowest paths, and a lower one may exist. Moves between sites and conformers are taken to be faster than the step. One calculator jumped between all these structures, which is the likely cause of any warning on its trajectory's energy.", "known_errors": ["Against 15 barriers of small molecules on Ru, Rh, Ir and NiAl, derived from measurements (three are those of functionals that match molecular beams, one of them RPBE), the mean absolute error was 0.41 eV (46% of the mean size) in rev-vdW-DF2, 0.50 (55%) in r²SCAN+rVV10, 0.35 (39%) in optB88-vdW and 0.16 (18%) in RPBE. On average rev-vdW-DF2 put the 7 from the gas 0.56 eV (77%) too low, the 5 splittings on the surface 0.29 eV (31%) too low and the 3 recombinations 0.28 eV (22%) too high. In rev-vdW-DF2, 29 differences between them of over 0.2 eV (0.87 on average) were 58% off, and 86% had the right sign. So rev-vdW-DF2 missed our pass mark (0.2 eV and 25%, with differences under 50% off and 85% right in sign). RPBE met it. Trends between faces are barely tested. No measured case had a halogen, a precursor or a large ligand, or was on Mo or a silicide.", "No measured case had B, Si, P, a bare cluster or a C–C scission, and the error in an energy of formation grows with each atom.", "A random 162 steps were searched again on PET-MAD alone, about three times as hard and from another seed. In rev-vdW-DF2 its top was over 0.1 eV lower (about 14% of a typical barrier) in 24, and that much higher in 11. Only 10 of the lower ones were converged saddles that lead to the products, and those were at most 0.5 eV lower.", "As a test of the program alone, VASP made r²SCAN+rVV10 single points on the same structures for 1099 steps of smaller fragments without spin. Its barriers differed from our DFT code's by a mean 0.004 eV (0.6% of their mean size), and by at most 0.03."], "outcome": "The top is a saddle that was converged on DFT's forces, with a negative curvature along its mode. DFT relaxations from its two sides gave the structures before and after it. Those could stop at 0.05 eV/Å, so either may be a shelf and no true minimum.", "top_above_the_reactants_eV": {"rev-vdW-DF2": 1.76, "r²SCAN+rVV10": 1.8, "optB88-vdW": 1.71, "RPBE": 1.71, "range": "0.09 eV, 5% of their mean size (0.09 eV without RPBE)"}, "reaction_energy_eV": {"rev-vdW-DF2": 0.15, "r²SCAN+rVV10": 0.09, "optB88-vdW": 0.25, "RPBE": 0.17, "range": "0.16 eV, 97% of their mean size (0.16 eV without RPBE)", "signs": "agree"}, "rates": {"about": "By transition-state theory, at kT/h over the highest in free energy of the top and the two sides, with no tunnelling, diffusion or count of equivalent paths. Where two fragments meet, a constant is per site, and is to be multiplied by both coverages. The adsorbate's atoms vibrate harmonically on a rigid slab, with imaginary modes and those under 50 cm⁻¹ raised to that, which understates the entropy of what is loosely bound.", "°C": [200, 300, 400], "forward": {"rev-vdW-DF2_zero_point_change_to_the_top_eV": -0.04, "rev-vdW-DF2_prefactor_over_the_top_at_300_°C_per_s": "4.2e+12", "log10_rate_constant_per_s": {"rev-vdW-DF2": [-5.7, -2.5, -0.2], "r²SCAN+rVV10": [-6.2, -2.9, -0.6], "optB88-vdW": [-5.2, -2.1, 0.1], "RPBE": [-5.3, -2.1, 0.1], "range": [1.0, 0.8, 0.7], "range_without_RPBE": [1.0, 0.8, 0.7]}}, "backward": {"rev-vdW-DF2_zero_point_change_to_the_top_eV": 0.0, "rev-vdW-DF2_prefactor_over_the_top_at_300_°C_per_s": "4.9e+12", "log10_rate_constant_per_s": {"rev-vdW-DF2": [-4.4, -1.4, 0.7], "r²SCAN+rVV10": [-5.4, -2.3, 0.0], "optB88-vdW": [-2.9, -0.1, 1.8], "RPBE": [-3.7, -0.8, 1.2], "range": [2.5, 2.2, 1.8], "range_without_RPBE": [2.5, 2.2, 1.8]}}}, "in_rev-vdW-DF2": {"apart": {"C2*": "C to 3 Ru; C to 4 Ru", "C*": "C to 5 Ru"}, "along_the_path": {"before": {"eV_against_the_top_on_the_structures_mesh": -1.73, "parting_C1–C2_Å": 1.36, "bonded": "C to 3 Ru; C to 4 Ru"}, "top": {"eV_against_the_top_on_the_structures_mesh": 0.0, "parting_C1–C2_Å": 2.25, "bonded": "C to 3 Ru; C to 2 Ru"}, "after": {"eV_against_the_top_on_the_structures_mesh": -1.17, "parting_C1–C2_Å": 3.65, "bonded": "C to 3 Ru (×2)"}}, "at_the_top": {"bonds_to_the_slab_Å": {"C1–Ru(s)": [1.93, 1.96, 1.96], "C2–Ru(s)": [1.86, 1.86]}, "bader_charge_e": -1.03, "bader_charges_e": {"C1": -0.56, "C2": -0.46}, "work_function_eV": {"clean": 4.87, "with_it": 5.07}, "d_band_centre_of_the_bonded_atoms_when_clean_eV": -1.45, "largest_move_of_a_slab_atom_Å": 0.13, "wavenumbers_cm-1": "275i 457 475 509 528 607", "structure_Å": "C1 0.00 0.00 -0.23; C2 1.95 0.21 0.87; Ru(s) 0.30 1.47 -1.48; Ru(s) 0.60 -1.37 -1.48; Ru(s) -1.87 -0.20 -0.66; Ru(s) 2.56 1.71 -0.05; Ru(s) 2.87 -1.12 -0.05"}}, "run_times": ["a search for a fragment's poses with the learned potential PET-MAD (82 atoms): 102 s on 16 vCPUs (AMD EPYC).", "a search for a step's saddles with the learned potential PET-MAD (82 atoms): 405 s on 16 vCPUs (AMD EPYC).", "rev-vdW-DF2 search for a saddle and its ends in our DFT code, with the learned potential PET-MAD choosing the steps (82 atoms): 1,030 s on 16 vCPUs (AMD EPYC).", "rev-vdW-DF2 relaxation of a slab in our DFT code (80 atoms): 45 s on 16 vCPUs (AMD EPYC).", "rev-vdW-DF2 single point on a slab in our DFT code, with a search for lower electronic states, 3 runs (80 to 82 atoms): 29 to 407 s each on 16 vCPUs (AMD EPYC).", "r²SCAN+rVV10 single point on a slab in our DFT code, with a search for lower electronic states, 2 runs (80 to 82 atoms): 156 to 472 s each on 16 vCPUs (AMD EPYC, Intel Xeon).", "optB88-vdW single point on a slab in our DFT code, with a search for lower electronic states, 2 runs (80 to 82 atoms): 54 to 63 s each on 16 vCPUs (AMD EPYC).", "RPBE single point on a slab in our DFT code, with a search for lower electronic states, 2 runs (80 to 82 atoms): 37 to 108 s each on 16 vCPUs (AMD EPYC).", "searches for saddles and their ends with a learned potential, and not DFT (82 atoms): 33 s on one shared H100.", "rev-vdW-DF2 force constants of an adsorbate by finite differences in our DFT code (82 atoms): 248 s on 16 vCPUs (AMD EPYC)."]}